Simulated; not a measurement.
{"subject": "A step of wet etching: the Si–Si bond of Si(OH)–Si at a corner of a ten-atom cage cut from silicon and capped with H, as on a (111) face, attacked in water by HF, with 3 further water molecules", "context": "The cluster is a free molecule that stands for one site of silicon, with no lattice to hold it. The etchant is met in dilute HF. Clusters and etchants are crossed systematically, so this needn't be a workable etch, and one step's rate isn't a film's etch rate.", "cluster_smiles": "O[Si:1]12[SiH2][SiH]3[SiH2][SiH]([SiH2][SiH]([SiH2]3)[SiH2:2]1)[SiH2]2", "etchant_smiles": "[FH:3]", "numbered_atoms": "1 is the centre, 2 leaves it, and 3 or an atom like it attacks. Protons on N, O, S and halogens are free to move, so the names are of the starting forms.", "total_charge": 0, "method": {"search": "A learned potential (OrbMol-v2), with a correction for the solvent that we fitted to DFT, searched at random for the complexes, intermediates and saddles, with protons passing directly or by way of the other molecules. It kept only paths on which the named etchant breaks the named bond, though a water may bind the centre too, and which leave the cluster's other bonds whole. So an attack by another of the molecules, on another bond or on a capping group may be faster. Most of that search ran on a quicker network that we taught to copy the potential, which then refined the lowest. All structures are closed shells, so no path by way of radicals, or of the solid's own electrons and holes, was searched.", "structures_and_vibrations": "B3LYP-D4 in PySCF, in a C-PCM continuum of water with SMD's radii (but at least 2 Å for metals), then converged the lowest candidates, followed each saddle downhill to both its ends by relaxations in short steps, and gave the vibrations, by differences of its forces. Its basis is def2-SVP on H to F, and def2-TZVP on heavier atoms without the main groups' f functions, with diffuse functions on N, chalcogens and halogens. Every structure, vibration and energy here is from DFT or beyond. ", "energies": "Final energies are single points by PySCF, in the def2-TZVPD basis with density fitting, in SMD's continuum of water at 25 °C, with SMD18's radii for Br and I and at least 2 Å for each metal. Elements past Kr have def2's scalar-relativistic core potentials, and there is no other relativity, no spin–orbit coupling and no counterpoise correction. The second continuum is C-PCM, with 1.2 times the van der Waals radii (1.32 Å for H, and at least 2.4 Å for metals) and no surface tensions. The values in a vacuum are on the same structures. There most ions with two or more negative charges don't bind their last electrons, which only the basis holds in. CCSD(T) is a composite estimate of its basis limit in a vacuum, with ωB97M-V's solvation energy added: Hartree–Fock in quadruple zeta, MP2's correlation extrapolated from triple and quadruple zeta (both by PySCF), and Psi4's DLPNO-CCSD(T) less its local MP2 in triple zeta, with its normal cut-offs, but for a tight one on pairs and looser ones on triples. The bases are jun-cc-pV(n+d)Z for H, B to F and Al to Cl, cc-pwCVnZ for the d block, and aug-cc-pwCVnZ less its highest diffuse shell for the heavier p block, with core potentials from Cu on. The d block's outer cores and the heavier p block's d shells are correlated, and other cores are frozen. On 14 small reactions of ours, the local approximation was 0.014 eV (0.6% of their mean size) from canonical CCSD(T) on average, and at most 0.04 eV (3%), and bound every complex a little too weakly.", "charges_and_bond_orders": "Charges, Wiberg's bond orders (both in intrinsic atomic orbitals) and frontier levels are ωB97M-V's in SMD. Atoms are numbered by their lines in that point's own structure, and angles are in degrees.", "free_energies": "A free energy adds to each method's energy the zero-point and thermal terms of a rigid rotor and harmonic oscillator, with Grimme's free-rotor entropy for soft modes, at 1 mol/L. Each state is the lowest arrangement that was found for it, with no symmetry number or entropy of conformers, so values are for one bond. Changes of conformer and of hydrogen bonds, the moves of protons away from an intermediate's centre or within the reactants' and products' complexes, and a metal's uptake of water are all taken to be fast.", "barriers_and_rates": "The barrier is the largest rise in free energy along the path, from the separate reactants, their complex, or any intermediate that is reached before that rise's top. B3LYP-D4, with estimated thermal terms, judges which minima off the path are so reached. But where such a minimum seemed deep enough to raise the barrier, and its way in lay within about 30 kJ/mol of that top, ωB97M-V at 25 °C settles it for all methods. Every method's barrier is along the path that is lowest by ωB97M-V, which needn't be its own lowest. Rates are Eyring's, with no tunnelling or recrossing. The continuum is that of pure water at 25 °C at every temperature, which is a rough stand-in for a hot or concentrated bath, and its own entropy is counted in the energy. Bringing molecules together costs a gas's entropy here, so a barrier from the separate reactants probably grows too fast with temperature, by roughly 15 kJ/mol in 100 K, and these rates give no reliable activation energy."}, "known_errors": "These calculations missed their check against measurements, in every method. On 31 measured rates of molecules in water, ωB97M-V's barriers are 13 kJ/mol (17%) off on average, which is over a hundredfold in rate. It orders 49 of 53 clearly different pairs of molecules' rates rightly, but its differences are about as far off as the measured ones are large. Against 19 etch rates of Si, Ge and their compounds, each taken as one site's barrier, it's 27 kJ/mol (30%) off, and orders only 16 of 21 clear pairs rightly, so it doesn't predict selectivities. Its 22 activation energies are 30 kJ/mol (51%) too low on average. No molecule tested an oxidation, fluoride's attack on Si, or any bond of Si or Ge but Si–O, and nothing tested HfO₂, ZrO₂, a low-k film or any III–V compound but AlN. For Si–Si and Si–H bonds, ωB97M-V's barriers are 4 kJ/mol (5%) off on average against five etch rates of silicon, in baths with no oxidant. In our own tests, three new searches in place of the one, with an earlier and less thorough way of following them up, moved 102 barriers by 4 kJ/mol (6%) on average, 13 of them by over 10, and by at most 26. Converging and vibrating the structures again in a triple-zeta basis on every atom moved 21 smaller cases' barriers by 1.2 kJ/mol (1.4%) on average, and by at most 4. The forces leave out the grid's response. Adding it, on a finer grid, moved 34 structures' free energies by 0.3 kJ/mol on average (0.4% of a typical barrier), and by at most 3.", "separate_reactants": {"about": "The zero of every level is the cluster alone at 1 mol/L, and the etchant together with its waters at 1 mol/L, each in the continuum.", "cluster": {"centre": "Si2", "centre's_charge": 0.55, "centre's_neighbours": [{"atoms": "Si2–Si10", "group": "SiH₂(Si), which leaves", "length_ang": 2.346, "bond_order": 0.97, "charge": 0.21}, {"atoms": "Si2–O1", "group": "OH", "length_ang": 1.681, "bond_order": 0.74, "charge": -0.9, "hydrogen_bonds_accepted": 0, "angle_from_the_leaving_atom": 106}, {"atoms": "Si2–Si3", "group": "SiH₂(Si)", "length_ang": 2.354, "bond_order": 0.95, "charge": 0.19, "angle_from_the_leaving_atom": 109}, {"atoms": "Si2–Si11", "group": "SiH₂(Si)", "length_ang": 2.354, "bond_order": 0.95, "charge": 0.19, "angle_from_the_leaving_atom": 109}], "highest_filled_eV": -9.051, "lowest_empty_eV": 0.163}, "etchant_with_its_waters": {"molecules": "HF + 3 H₂O", "highest_filled_eV": -11.694}}, "mechanism": "associative: the centre takes a new group, and the bond breaks afterwards", "lowest_path_found": [{"point": "the reactants' complex", "molecules": "Si₁₀H₁₆O + HF + 3 H₂O", "free_energy_at_25_C_kJ_per_mol": {"ωB97M-V": 20.0, "PBE0-D3(BJ)": 14.5, "r²SCAN-D4": 15.8, "LC-ωPBE-D3(BJ)": 18.1, "ωB97M-V in C-PCM": 21.1}, "energy_without_thermal_terms_by_ωB97M-V_kJ_per_mol": -33.2, "centre": "Si2", "centre's_charge": 0.53, "centre's_neighbours": [{"atoms": "Si2–Si10", "group": "SiH₂(Si), which leaves", "length_ang": 2.355, "bond_order": 0.95, "charge": 0.18}, {"atoms": "Si2–O1", "group": "OH", "length_ang": 1.678, "bond_order": 0.74, "charge": -0.88, "hydrogen_bonds_accepted": 1, "angle_from_the_leaving_atom": 111}, {"atoms": "Si2–Si3", "group": "SiH₂(Si)", "length_ang": 2.346, "bond_order": 0.97, "charge": 0.22, "angle_from_the_leaving_atom": 109}, {"atoms": "Si2–Si11", "group": "SiH₂(Si)", "length_ang": 2.353, "bond_order": 0.95, "charge": 0.2, "angle_from_the_leaving_atom": 108}]}, {"point": "saddle 1", "what": "Between the two ends of its descents, Si2–F12 forms, H32 moves from O15 to O14 and H37 moves from F12 to O15.", "unstable_mode_per_cm": "468i", "that_mode_mostly_changes": ["O14–H32", "O15–H32"], "free_energy_at_25_C_kJ_per_mol": {"ωB97M-V": 60.2, "PBE0-D3(BJ)": 61.7, "r²SCAN-D4": 54.1, "LC-ωPBE-D3(BJ)": 66.0, "ωB97M-V in C-PCM": 70.4}, "energy_without_thermal_terms_by_ωB97M-V_kJ_per_mol": 4.9, "note": "By ωB97M-V, with the thermal terms, it lies under a neighbouring minimum, and so is no barrier from that side.", "centre": "Si2", "centre's_charge": 0.74, "centre's_neighbours": [{"atoms": "Si2–Si10", "group": "SiH₂(Si), which leaves", "length_ang": 2.457, "bond_order": 0.8, "charge": 0.06}, {"atoms": "Si2–O1", "group": "OH", "length_ang": 1.715, "bond_order": 0.67, "charge": -0.86, "hydrogen_bonds_accepted": 1, "angle_from_the_leaving_atom": 88}, {"atoms": "Si2–Si3", "group": "SiH₂(Si)", "length_ang": 2.358, "bond_order": 0.92, "charge": 0.17, "angle_from_the_leaving_atom": 95}, {"atoms": "Si2–Si11", "group": "SiH₂(Si)", "length_ang": 2.354, "bond_order": 0.93, "charge": 0.19, "angle_from_the_leaving_atom": 96}, {"atoms": "Si2–F12", "group": "F", "length_ang": 1.94, "bond_order": 0.29, "charge": -0.64, "hydrogen_bonds_accepted": 1, "angle_from_the_leaving_atom": 173}], "other_changing_bonds": [{"atoms": "F12–H37", "length_ang": 1.505, "bond_order": 0.16}, {"atoms": "O14–H32", "length_ang": 1.233, "bond_order": 0.4}, {"atoms": "O15–H32", "length_ang": 1.185, "bond_order": 0.44}]}, {"point": "intermediate 1", "what": "an adduct", "molecules": "Si₁₀H₁₆OF⁻ + H₃O⁺ + 2 H₂O", "free_energy_at_25_C_kJ_per_mol": {"ωB97M-V": 60.5, "PBE0-D3(BJ)": 63.0, "r²SCAN-D4": 55.8, "LC-ωPBE-D3(BJ)": 68.3, "ωB97M-V in C-PCM": 72.0}, "energy_without_thermal_terms_by_ωB97M-V_kJ_per_mol": -0.5, "centre": "Si2", "centre's_charge": 0.78, "centre's_neighbours": [{"atoms": "Si2–Si10", "group": "SiH₂(Si), which leaves", "length_ang": 2.478, "bond_order": 0.77, "charge": 0.04}, {"atoms": "Si2–O1", "group": "OH", "length_ang": 1.722, "bond_order": 0.66, "charge": -0.86, "hydrogen_bonds_accepted": 1, "angle_from_the_leaving_atom": 86}, {"atoms": "Si2–Si3", "group": "SiH₂(Si)", "length_ang": 2.36, "bond_order": 0.92, "charge": 0.15, "angle_from_the_leaving_atom": 94}, {"atoms": "Si2–Si11", "group": "SiH₂(Si)", "length_ang": 2.357, "bond_order": 0.92, "charge": 0.18, "angle_from_the_leaving_atom": 94}, {"atoms": "Si2–F12", "group": "F", "length_ang": 1.864, "bond_order": 0.33, "charge": -0.65, "hydrogen_bonds_accepted": 1, "angle_from_the_leaving_atom": 173}]}, {"point": "held point 1", "what": "No lower saddle was found for this part, in which Si2–Si10 breaks. In its place this is the structure relaxed with Si2–Si10 held apart, from which DFT falls to the bonded side when it's let go.", "force_left_on_that_bond_eV_per_ang": 0.0, "free_energy_at_25_C_kJ_per_mol": {"ωB97M-V": 86.8, "PBE0-D3(BJ)": 92.7, "r²SCAN-D4": 86.4, "LC-ωPBE-D3(BJ)": 109.0, "ωB97M-V in C-PCM": 98.1}, "energy_without_thermal_terms_by_ωB97M-V_kJ_per_mol": 35.0, "centre": "Si2", "centre's_charge": 1.13, "centre's_neighbours": [{"atoms": "Si2–Si10", "group": "SiH₂(Si), which leaves", "length_ang": 3.82, "bond_order": 0.05, "charge": -0.3}, {"atoms": "Si2–O1", "group": "OH", "length_ang": 1.673, "bond_order": 0.7, "charge": -0.87, "hydrogen_bonds_accepted": 1, "angle_from_the_leaving_atom": 58}, {"atoms": "Si2–Si3", "group": "SiH₂(Si)", "length_ang": 2.368, "bond_order": 0.92, "charge": 0.14, "angle_from_the_leaving_atom": 83}, {"atoms": "Si2–Si11", "group": "SiH₂(Si)", "length_ang": 2.366, "bond_order": 0.93, "charge": 0.17, "angle_from_the_leaving_atom": 85}, {"atoms": "Si2–F12", "group": "F", "length_ang": 1.641, "bond_order": 0.61, "charge": -0.59, "hydrogen_bonds_accepted": 0, "angle_from_the_leaving_atom": 159}]}, {"point": "intermediate 2", "what": "an intermediate with the bond broken and a new group on the centre", "molecules": "Si₁₀H₁₆OF⁻ + H₃O⁺ + 2 H₂O", "free_energy_at_25_C_kJ_per_mol": {"ωB97M-V": 82.2, "PBE0-D3(BJ)": 85.6, "r²SCAN-D4": 78.8, "LC-ωPBE-D3(BJ)": 104.7, "ωB97M-V in C-PCM": 94.3}, "energy_without_thermal_terms_by_ωB97M-V_kJ_per_mol": 35.0, "centre": "Si2", "centre's_charge": 1.14, "centre's_neighbours": [{"atoms": "Si2–Si10", "group": "SiH₂(Si), which leaves", "length_ang": 4.146, "bond_order": 0, "charge": -0.26}, {"atoms": "Si2–O1", "group": "OH", "length_ang": 1.654, "bond_order": 0.75, "charge": -0.88, "hydrogen_bonds_accepted": 1, "angle_from_the_leaving_atom": 43}, {"atoms": "Si2–Si3", "group": "SiH₂(Si)", "length_ang": 2.358, "bond_order": 0.92, "charge": 0.15, "angle_from_the_leaving_atom": 102}, {"atoms": "Si2–Si11", "group": "SiH₂(Si)", "length_ang": 2.368, "bond_order": 0.93, "charge": 0.16, "angle_from_the_leaving_atom": 81}, {"atoms": "Si2–F12", "group": "F", "length_ang": 1.641, "bond_order": 0.61, "charge": -0.59, "hydrogen_bonds_accepted": 0, "angle_from_the_leaving_atom": 143}]}, {"point": "saddle 2", "what": "Between the two ends of its descents, H16 moves from O1 to Si10 and H32 moves from O15 to O1.", "unstable_mode_per_cm": "688i", "that_mode_mostly_changes": ["O1–H16", "Si10–H16"], "free_energy_at_25_C_kJ_per_mol": {"ωB97M-V": 82.6, "PBE0-D3(BJ)": 82.4, "r²SCAN-D4": 72.2, "LC-ωPBE-D3(BJ)": 101.2, "ωB97M-V in C-PCM": 93.7}, "energy_without_thermal_terms_by_ωB97M-V_kJ_per_mol": 42.6, "centre": "Si2", "centre's_charge": 1.15, "centre's_neighbours": [{"atoms": "Si2–Si10", "group": "SiH₂(Si), which leaves", "length_ang": 4.124, "bond_order": 0, "charge": -0.15}, {"atoms": "Si2–O1", "group": "OH", "length_ang": 1.637, "bond_order": 0.8, "charge": -0.91, "hydrogen_bonds_accepted": 1, "angle_from_the_leaving_atom": 40}, {"atoms": "Si2–Si3", "group": "SiH₂(Si)", "length_ang": 2.37, "bond_order": 0.92, "charge": 0.15, "angle_from_the_leaving_atom": 80}, {"atoms": "Si2–Si11", "group": "SiH₂(Si)", "length_ang": 2.356, "bond_order": 0.92, "charge": 0.15, "angle_from_the_leaving_atom": 106}, {"atoms": "Si2–F12", "group": "F", "length_ang": 1.646, "bond_order": 0.6, "charge": -0.59, "hydrogen_bonds_accepted": 0, "angle_from_the_leaving_atom": 140}], "other_changing_bonds": [{"atoms": "O1–H16", "length_ang": 1.157, "bond_order": 0.46}, {"atoms": "O1–H32", "length_ang": 1.494, "bond_order": 0.2}, {"atoms": "Si10–H16", "length_ang": 1.911, "bond_order": 0.44}, {"atoms": "O15–H32", "length_ang": 1.037, "bond_order": 0.63}]}, {"point": "the products' complex", "molecules": "Si₁₀H₁₇OF + 3 H₂O", "free_energy_at_25_C_kJ_per_mol": {"ωB97M-V": -68.6, "PBE0-D3(BJ)": -44.1, "r²SCAN-D4": -57.1, "LC-ωPBE-D3(BJ)": -53.2, "ωB97M-V in C-PCM": -65.1}, "energy_without_thermal_terms_by_ωB97M-V_kJ_per_mol": -117.8, "centre": "Si2", "centre's_charge": 1.13, "centre's_neighbours": [{"atoms": "Si2–Si10", "group": "SiH₃(Si), which leaves", "length_ang": 4.696, "bond_order": 0, "charge": 0.41}, {"atoms": "Si2–O1", "group": "OH", "length_ang": 1.645, "bond_order": 0.79, "charge": -0.89, "hydrogen_bonds_accepted": 1}, {"atoms": "Si2–Si3", "group": "SiH₂(Si)", "length_ang": 2.359, "bond_order": 0.93, "charge": 0.15}, {"atoms": "Si2–Si11", "group": "SiH₂(Si)", "length_ang": 2.352, "bond_order": 0.94, "charge": 0.17}, {"atoms": "Si2–F12", "group": "F", "length_ang": 1.641, "bond_order": 0.6, "charge": -0.59, "hydrogen_bonds_accepted": 0}]}], "barrier": {"at_25_C_kJ_per_mol": {"ωB97M-V": 86.8, "PBE0-D3(BJ)": 92.7, "r²SCAN-D4": 86.4, "LC-ωPBE-D3(BJ)": 109.0, "ωB97M-V in C-PCM": 98.1}, "range_over_the_methods_kJ_per_mol": 22.6, "that_range_as_percent_of_ωB97M-V's_barrier": 26, "by_ωB97M-V_it_runs": "from the separate reactants to held point 1", "its_parts_by_ωB97M-V_kJ_per_mol": {"energy_in_a_vacuum": 63.2, "the_continuum": -28.2, "zero_point_energy": 1.6, "thermal_enthalpy": 1.4, "minus_T_times_entropy": 48.8}, "the_same_rise_by_the_structures'_B3LYP-D4_kJ_per_mol": 104.3}, "rates": [{"celsius": 25, "barrier_by_ωB97M-V_kJ_per_mol": 86.8, "log10_of_the_rate_per_second_with_1_mol_per_L_of_etchant": {"ωB97M-V": -2.4, "PBE0-D3(BJ)": -3.5, "r²SCAN-D4": -2.3, "LC-ωPBE-D3(BJ)": -6.3, "ωB97M-V in C-PCM": -4.4}, "log10_of_the_dilute_rate_constant_from_the_separate_reactants_by_ωB97M-V_L_per_mol_s": -2.4}, {"celsius": 80, "barrier_by_ωB97M-V_kJ_per_mol": 96.8, "log10_of_the_rate_per_second_with_1_mol_per_L_of_etchant": {"ωB97M-V": -1.4, "PBE0-D3(BJ)": -2.3, "r²SCAN-D4": -1.4, "LC-ωPBE-D3(BJ)": -4.7, "ωB97M-V in C-PCM": -3.1}}], "net_reaction": {"about": "That bond's reaction with the neutral reagent, between separate molecules in the continuum with no explicit water, each at 1 mol/L but for water, which is pure. Against eight measured equilibria, ωB97M-V's net reactions are 28 kJ/mol (109%) too favourable for the four in which HF replaces a borate's OH, and 6 (47%) off on average for the rest. Against the NBS tables (Wagman et al., J. Phys. Chem. Ref. Data 11, Suppl. 2, 1982), ωB97M-V in SMD hydrates a lone HF 14 kJ/mol (43%) too weakly, and a water 4 kJ/mol (16%) too strongly, which by itself makes the side with HF too high.", "smiles": "F + O[Si]12[SiH2][SiH]3[SiH2][SiH]([SiH2][SiH]([SiH2]3)[SiH2]1)[SiH2]2 >> O[Si]1(F)[SiH2][SiH]2[SiH2][SiH]([SiH3])[SiH2][SiH]([SiH2]2)[SiH2]1", "free_energy_at_25_C_kJ_per_mol": {"ωB97M-V": -91.9, "PBE0-D3(BJ)": -67.5, "r²SCAN-D4": -83.9, "LC-ωPBE-D3(BJ)": -76.0, "CCSD(T)": -79.9, "ωB97M-V in C-PCM": -90.2}, "energy_without_thermal_terms_by_ωB97M-V_kJ_per_mol": -122.4}, "other_saddles_or_held_points": {"about": "These are the structures' own B3LYP-D4 energies, with no thermal terms, above the reactants' complex. None is on the paths above.", "list": [{"between": ["the reactants' complex", "an adduct"], "is_a_saddle": true, "energy_kJ_per_mol": 71.9, "changing_bonds_ang": ["O–H 1.02", "Si–F 2.21", "F–H 1.69", "O–H 1.56"]}, {"between": ["the products' complex", "intermediate 1"], "is_a_saddle": true, "energy_kJ_per_mol": 93.5, "changing_bonds_ang": ["Si–Si 3.68", "Si–H 2.39"]}, {"between": ["intermediate 2", "an adduct"], "is_a_saddle": false, "energy_kJ_per_mol": 96.8, "changing_bonds_ang": ["Si–Si 3.82"]}]}, "starts_in_the_search": 9342, "doubts": ["Some of these results are doubtful; see the notes after them."], "series": ["A bond at a corner of a ten-atom cage cut from silicon and capped with H, as on a (111) face, in which what changes is the centre's groups", "Si–Si bonds of a centre with OH in cages cut from silicon, in which what changes is the site", "M(OH)–M′ in a ten-atom cage, as on a (111) face, in which what changes is the elements", "Si(OH)–Si at a corner of a ten-atom cage cut from silicon and capped with H, as on a (111) face with each etchant"], "structures_ang": {"the separate cluster": ["O -0.204 -1.137 -3.693", "Si -0.153 -0.662 -2.081", "Si -1.852 0.890 -1.586", "Si -1.662 1.619 0.638", "Si -1.861 -0.221 2.080", "Si -0.174 -1.782 1.607", "Si 1.921 -0.771 1.915", "Si 2.133 1.068 0.473", "Si 0.438 2.621 0.945", "Si 1.940 0.347 -1.755", "Si -0.368 -2.497 -0.622", "H -1.012 -1.572 -4.009", "H -1.753 2.056 -2.509", "H -3.186 0.258 -1.796", "H -2.740 2.609 0.932", "H -3.199 -0.854 1.909", "H -1.745 0.231 3.494", "H -0.305 -2.957 2.518", "H 2.060 -0.318 3.327", "H 3.004 -1.756 1.640", "H 3.468 1.706 0.664", "H 0.571 3.803 0.047", "H 0.571 3.095 2.350", "H 3.023 -0.627 -2.067", "H 2.088 1.509 -2.676", "H 0.688 -3.506 -0.920", "H -1.691 -3.151 -0.827"], "the reactants' complex": ["O -0.464 -0.937 2.324", "Si -0.014 -0.742 0.719", "Si -1.398 -2.119 -0.582", "Si -0.822 -1.898 -2.849", "Si 1.422 -2.520 -3.153", "Si 2.814 -1.131 -1.871", "Si 2.516 1.096 -2.547", "Si 0.278 1.728 -2.232", "Si -1.106 0.334 -3.516", "Si -0.285 1.495 0.036", "Si 2.237 -1.344 0.396", "F -0.394 2.840 4.085", "O 1.004 0.501 4.014", "O -2.586 2.485 3.172", "O -3.001 -0.127 2.938", "H 0.088 -0.429 2.987", "H -1.242 -3.539 -0.157", "H -2.823 -1.735 -0.383", "H -1.702 -2.783 -3.666", "H 1.612 -3.941 -2.748", "H 1.782 -2.402 -4.594", "H 4.238 -1.531 -2.064", "H 3.410 1.988 -1.757", "H 2.883 1.238 -3.984", "H 0.093 3.147 -2.653", "H -0.764 0.473 -4.960", "H -2.530 0.735 -3.343", "H -1.698 1.923 0.246", "H 0.581 2.381 0.862", "H 3.110 -0.465 1.224", "H 2.456 -2.750 0.842", "H -2.104 -0.499 2.756", "H 1.874 0.664 3.618", "H 0.566 1.380 4.044", "H -2.641 2.839 2.270", "H -2.766 1.501 3.089", "H -1.333 2.689 3.676", "H -3.293 -0.545 3.762"], "saddle 1": ["O 0.438 1.865 1.908", "Si -0.203 1.020 0.560", "Si 1.268 -0.012 -0.966", "Si 0.234 -1.745 -2.178", "Si -1.863 -1.065 -2.978", "Si -3.307 -0.605 -1.188", "Si -3.462 -2.482 0.209", "Si -1.326 -2.921 1.068", "Si -0.022 -3.593 -0.759", "Si -0.437 -0.952 2.006", "Si -2.496 1.213 0.065", "F 0.066 2.682 -0.405", "O 3.021 1.208 2.482", "O 3.989 2.339 0.345", "O 2.305 3.831 -0.540", "H 0.564 2.812 1.740", "H 1.891 0.923 -1.947", "H 2.394 -0.637 -0.210", "H 1.101 -2.115 -3.337", "H -2.446 -2.135 -3.837", "H -1.711 0.150 -3.829", "H -4.657 -0.263 -1.727", "H -4.426 -2.191 1.308", "H -3.989 -3.655 -0.546", "H -1.411 -4.040 2.056", "H 1.324 -4.052 -0.310", "H -0.660 -4.730 -1.482", "H -1.302 -0.669 3.199", "H 0.880 -1.363 2.598", "H -2.863 2.464 -0.661", "H -3.263 1.234 1.347", "H 3.130 3.114 -0.083", "H 3.102 0.242 2.446", "H 2.054 1.389 2.361", "H 3.654 1.880 1.187", "H 4.786 2.837 0.590", "H 1.395 3.382 -0.496", "H 2.249 4.637 0.002"], "intermediate 1": ["O 0.431 1.897 1.875", "Si -0.224 1.086 0.505", "Si 1.240 0.023 -1.010", "Si 0.214 -1.729 -2.199", "Si -1.900 -1.078 -2.978", "Si -3.330 -0.632 -1.173", "Si -3.443 -2.507 0.229", "Si -1.292 -2.902 1.070", "Si -0.002 -3.572 -0.767", "Si -0.424 -0.904 1.968", "Si -2.537 1.204 0.066", "F 0.009 2.689 -0.417", "O 2.966 1.213 2.450", "O 4.037 2.269 0.457", "O 2.368 3.836 -0.564", "H 0.556 2.849 1.728", "H 1.864 0.943 -2.007", "H 2.371 -0.589 -0.250", "H 1.070 -2.095 -3.369", "H -2.480 -2.156 -3.829", "H -1.772 0.137 -3.833", "H -4.691 -0.312 -1.701", "H -4.404 -2.230 1.335", "H -3.958 -3.691 -0.518", "H -1.348 -4.016 2.067", "H 1.356 -4.009 -0.332", "H -0.631 -4.724 -1.476", "H -1.280 -0.630 3.171", "H 0.901 -1.299 2.556", "H -2.961 2.444 -0.650", "H -3.279 1.202 1.364", "H 3.338 2.945 0.045", "H 3.038 0.245 2.415", "H 1.999 1.412 2.319", "H 3.611 1.806 1.312", "H 4.819 2.775 0.739", "H 1.461 3.432 -0.527", "H 2.306 4.667 -0.068"], "held point 1": ["O -1.493 0.753 -1.973", "Si -0.549 1.699 -0.967", "Si -0.850 1.083 1.299", "Si 1.093 0.433 2.449", "Si 2.924 1.699 1.715", "Si 3.383 1.159 -0.520", "Si 3.772 -1.146 -0.744", "Si 1.945 -2.445 -0.053", "Si 1.543 -1.854 2.181", "Si 0.068 -2.042 -1.429", "Si 1.625 1.939 -1.868", "F -1.276 3.163 -1.117", "O -3.428 -2.166 -0.144", "O -3.898 0.108 -1.233", "O -4.589 1.855 0.529", "H -1.069 -0.173 -1.981", "H -1.869 0.001 1.353", "H -1.426 2.274 1.989", "H 0.848 0.720 3.895", "H 4.113 1.394 2.561", "H 2.637 3.156 1.847", "H 4.603 1.902 -0.958", "H 5.006 -1.455 0.038", "H 4.101 -1.412 -2.176", "H 2.465 -3.852 0.009", "H 2.712 -2.179 3.052", "H 0.381 -2.617 2.725", "H -0.863 -3.037 -0.732", "H 0.480 -2.939 -2.583", "H 1.827 3.403 -2.081", "H 1.644 1.288 -3.207", "H -4.047 2.654 0.420", "H -2.511 -2.424 -0.371", "H -3.985 -2.881 -0.490", "H -4.175 0.782 -0.512", "H -2.987 0.404 -1.572", "H -3.747 -0.808 -0.789", "H -4.408 1.556 1.436"], "intermediate 2": ["O -0.906 1.257 -1.739", "Si -0.059 -0.077 -2.228", "Si 2.051 -0.156 -1.179", "Si 2.014 -1.415 0.801", "Si 1.264 -3.560 0.222", "Si -1.022 -3.447 -0.284", "Si -2.147 -2.816 1.676", "Si -1.603 -0.652 2.401", "Si 0.740 -0.494 2.551", "Si -2.544 0.939 0.931", "Si -1.386 -2.036 -2.130", "F 0.222 0.207 -3.819", "O 0.073 3.507 1.357", "O 2.403 3.837 -2.286", "O 0.078 3.578 -1.210", "H -1.554 1.130 -0.924", "H 3.018 -0.799 -2.114", "H 2.515 1.235 -0.920", "H 3.431 -1.502 1.268", "H 1.464 -4.502 1.359", "H 2.049 -4.073 -0.937", "H -1.496 -4.800 -0.703", "H -1.813 -3.854 2.696", "H -3.616 -2.917 1.433", "H -2.044 -0.607 3.836", "H 1.155 0.935 2.696", "H 1.218 -1.185 3.786", "H -2.317 2.160 1.822", "H -4.005 0.707 1.268", "H -2.820 -1.651 -2.240", "H -1.033 -2.813 -3.355", "H 1.017 3.681 -1.602", "H 0.752 2.911 1.717", "H -0.776 3.077 1.584", "H -0.290 2.666 -1.483", "H 2.781 4.725 -2.177", "H 3.053 3.235 -1.887", "H 0.133 3.567 -0.185"], "saddle 2": ["O -2.147 0.329 0.249", "Si -1.302 1.337 1.224", "Si -0.531 0.232 3.174", "Si 1.677 -0.581 3.115", "Si 3.095 0.913 1.995", "Si 2.304 1.200 -0.194", "Si 2.087 -0.862 -1.311", "Si 1.118 -2.663 -0.141", "Si 1.932 -2.659 2.058", "Si -1.239 -2.568 -0.099", "Si 0.346 2.483 -0.009", "F -2.376 2.463 1.758", "O -1.551 -1.026 -3.445", "O -2.693 3.087 -2.975", "O -2.983 0.665 -2.113", "H -1.870 -0.793 0.224", "H -1.481 -0.860 3.529", "H -0.588 1.246 4.268", "H 2.118 -0.703 4.537", "H 4.475 0.353 1.985", "H 3.145 2.234 2.684", "H 3.287 2.020 -0.965", "H 3.478 -1.231 -1.714", "H 1.344 -0.614 -2.583", "H 1.717 -3.876 -0.789", "H 3.389 -2.982 2.111", "H 1.231 -3.706 2.857", "H -1.561 -3.819 0.686", "H -1.532 -3.059 -1.509", "H 0.702 3.754 0.685", "H -0.193 2.834 -1.353", "H -2.649 0.590 -1.134", "H -0.628 -0.736 -3.531", "H -1.509 -1.815 -2.872", "H -2.852 1.622 -2.439", "H -3.443 3.650 -2.722", "H -1.916 3.508 -2.571", "H -2.403 0.036 -2.671"]}, "notes_on_the_results": {"doubts": ["The highest point of the climb is held point 1, and no saddle, so the barrier is only a rough one."]}, "run_times": ["search by a learned potential (OrbMol-v2) plus a model of solvation (38 atoms): 848 s on 32 vCPUs (AMD EPYC).", "convergence of saddles, with the descents to their ends, by B3LYP-D4 in C-PCM water, in PySCF, 6 runs (38 atoms): 1,097 to 3,570 s each on 16 vCPUs (AMD EPYC, Intel Xeon).", "relaxation of the lowest candidates by B3LYP-D4 in C-PCM water, in PySCF, 7 runs (27 to 38 atoms): 78 to 1,666 s each on 16 vCPUs (AMD EPYC, Intel Xeon).", "vibrations by B3LYP-D4 in C-PCM water, in PySCF, 16 runs (27 to 38 atoms): 783 to 1,977 s each on 32 vCPUs (AMD EPYC, Intel Xeon).", "search by a learned potential (OrbMol-v2) plus a model of solvation, 3 runs (11 to 29 atoms): 60 to 238 s each on 16 vCPUs (AMD EPYC).", "relaxation of the lowest candidates by B3LYP-D4 in C-PCM water, in PySCF, 2 runs (2 to 11 atoms): 12 to 117 s each on 4 vCPUs (AMD EPYC).", "vibrations by B3LYP-D4 in C-PCM water, in PySCF, 2 runs (2 to 11 atoms): 7 to 113 s each on 4 vCPUs (AMD EPYC).", "search by a learned potential (OrbMol-v2) plus a model of solvation (2 atoms): 11 s on 4 vCPUs (AMD EPYC).", "def2-TZVPD single points in PySCF, in four functionals in SMD water, and in ωB97M-V also in C-PCM and a vacuum, 7 runs (38 atoms): 689 to 1,204 s each on 16 vCPUs (AMD EPYC, Intel Xeon).", "def2-TZVPD single points in PySCF, in four functionals in SMD water, and in ωB97M-V also in C-PCM and a vacuum, 2 runs (27 to 29 atoms): 598 to 718 s each on 8 vCPUs (AMD EPYC).", "def2-TZVPD single points in PySCF, in four functionals in SMD water, and in ωB97M-V also in C-PCM and a vacuum, 2 runs (2 to 11 atoms): 11 to 71 s each on 4 vCPUs (AMD EPYC)."]}